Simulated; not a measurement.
{"formula": "Rb3Y2BiSe6", "space_group": "C2/m", "property": "refractive index and optical absorption", "method": {"name": "r²SCAN+rVV10 by independent particles, moved to HSE06's gap, without excitons, local fields, phonons or spin–orbit coupling", "program": "dft", "known_error": "In our tests on 54 crystals with direct gaps over 1.2 eV, it missed the refractive index measured below the gap by 3% on average, while Abbe numbers were about a quarter too high, and absorption near the edge was often only half the measured."}, "notes": ["If p, d or f levels of Bi form a band edge, spin–orbit coupling mixes them, which can brighten a weak or forbidden transition, though not one that parity forbids.", "The onsets share the error of HSE06's gap. In our tests on 56 compounds of Tl, Pb or Bi, HSE06 without spin–orbit coupling missed the measured gap by 0.5 eV on average, and was usually too wide.", "Coordinates of k are in the reciprocal axes of the conventional cell.", "The remaining notes are on the crystal's structure and ground state.", "Without spin–orbit coupling, the gap in r²SCAN+rVV10 of a compound of Pb, Bi or Po can be far wider than the real one, as it is in PbTe and Bi₂Te₃.", "With spin–orbit coupling a gap in r²SCAN+rVV10 is usually too narrow, so it needn't be nearer the real one than the gap without."], "caution": "Some of these results are doubtful; see the notes after them.", "values": {"refractive_index_at_long_wavelengths": 2.43, "electronic_permittivity": 5.92, "refractive_index_at_589_nm": 2.62, "refractive_index_at_589_nm_by_polarisation": {"perpendicular to the ab plane": 2.47, "along b": 2.69, "along a": 2.69}, "birefringence_at_long_wavelengths": 0.158, "birefringence_at_589_nm": 0.219, "abbe_number": 9.8, "onset_of_direct_absorption_at_1_per_μm_eV": 3.56, "onset_above_band_gap_eV": 0.33, "onset_of_direct_absorption_at_10_per_μm_eV": 3.63, "direct_absorption_at_589_nm_per_μm": 0, "efficiency_of_an_ideal_solar_cell_0.5_μm_thick_by_direct_absorption_percent": 0.9}, "structure": {"cell": {"a": 7.34, "b": 12.709, "c": 8.258, "beta": 107.22}, "sites": [["Rb", "2a", 0, 0, 0], ["Rb", "4g", 0, 0.3359, 0], ["Y", "4h", 0, 0.1669, 0.5], ["Bi", "2d", 0, 0.5, 0.5], ["Se", "4i", 0.2259, 0, 0.6991], ["Se", "8j", 0.2369, 0.3298, 0.7001]], "relaxed_in": "r²SCAN+rVV10", "starting_structure": "a calculated one from the Alexandria database"}, "ground_state": {"method": "r²SCAN+rVV10", "program": "dft", "energy_above_hull_meV_per_atom": 0, "magnetic_order": "none"}, "notes_on_the_results": {"notes": ["Every transition is moved up by 0.46 eV, which makes the least direct gap 3.56 eV, as in HSE06. The band gap in HSE06 is 3.23 eV, and without phonons nothing is absorbed between the two.", "The transition across r²SCAN+rVV10's least direct gap, at a point near k = (0.33, 0.33, −0.47), is weak: its Kane energy 2|p|²/m is 0.89 eV, as a mean over polarisations. The first transition at that point whose mean Kane energy is 1 eV or more lies 0.41 eV higher. But absorption is strong just above that gap, so the transition across the least direct gap doesn't describe the edge.", "The polarisations' onsets lie close together: their spread, from where one reaches 1 per μm to where all do, is 0.06 eV.", "Up to 11 eV, the mean ε₂, smoothed by 0.1 eV, has peaks of 15 at 4.3 eV, 6.5 at 6.4 eV and 5.7 at 7.6 eV.", "Spin–orbit coupling, which is left out, narrows the least direct gap by 0.87 eV, and may move the onsets by as much. The Abbe number would be lower, with the edge so near to blue light. A solar cell's efficiency could be far from this one."]}, "run_times": {"this_property": ["HSE06 single point with band energies (12 atoms, 3×3×3 k-mesh, bands at 8 k-points): 45 s on 16 vCPUs (Intel Xeon).", "r²SCAN+rVV10 single point with independent-particle optics (12 atoms, 48 k-points, 155 bands, k·p interpolation between the k-points): 3.2 min on 4 vCPUs (Intel Xeon).", "r²SCAN+rVV10 single point with independent-particle optics (12 atoms, 48 k-points, 1 k-point for the optics, 37 empty bands): 70 s on 4 vCPUs (Intel Xeon).", "Together these used 29 vCPU-minutes."]}}